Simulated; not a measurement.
{"material": "Pb on AlGaSb₂(001)", "family": "semiconductors under one contact", "design": {"semiconductor": "AlGaSb2", "face": "(001)", "contact": "Pb"}, "name": "Pb on AlGaSb₂(001)", "semiconductor": "AlGaSb2", "semiconductor_face": "(001)", "contact": "Pb", "contact_structure": "fcc", "contact_space_group": "Fm-3m", "spin": "none, so any magnetic order is left out", "terminating_element": null, "segregated_element": null, "method": "Periodic cells of alternating semiconductor and contact, each with two interfaces and its own orientation of the contact, which takes the strain. The learned potential PET-MAD chose each cell's endings and arrangement. Our DFT code then relaxed all but the semiconductor's middle in r²SCAN (PAW, 480 eV). A barrier joins r²SCAN's Fermi level to the bulk's HSE06 band edges through the electrostatic potential in that middle, with spin–orbit coupling in the valence edge. It and the interface energy are means of the cell's two interfaces. The interface energy is against the bulk semiconductor and the strained contact, whose strain energy is the learned potential's, at the chemical potentials given, which are in the middle of any range that is left free, and against the pure element for any added atoms. That with no reservoir has each cell at the potentials that favour it least, of those that the two crystals allow with the difference between the two mixed elements held as given. A relaxation has settled once its forces are under 0.12 eV/Å and the next step promises under 0.03 eV, or once they are under 0.35 eV/Å and two steps have gained under 0.03 eV.", "check_against_measurements": {"summary": "The calculated electron barriers were compared with 84 published values, for cleanly laid metals and a few silicides on 16 semiconductors, and their difference between two semiconductors under one contact was 0.42 eV off (root mean square), or 0.38 eV without two partly finished cases. Diamond, SiC, GaN and ZnO were then set aside, as their barriers had been 0.6 to 1.2 eV off in separate checks of changing the contact, and on the other eleven it was 0.30 eV off, against 0.58 eV for predicting none, with barriers that were 0.16 eV too low on average, and nearly 0.4 eV on ZnS, ZnTe and CdTe. The difference between two contacts on one III–V crystal was worse than predicting none, and so was that between two nitrides or other such compounds on Si or Ge. On Ge, counting a later comparison, six of the seven contacts that were calculated under 0.35 eV measure 0.49 to 0.60. The ordered alloys, InAs, GaSb, AlSb, AlP, BP, BAs, BeTe, CdSe, the polar faces of CdS, compound contacts on any of these but Si and Ge, hole barriers, interface energies and the effect of changing the face are unchecked.", "properties": {"electron barrier": {"bar": "missed, with an error in a change of 0.42 eV, against a bar of 0.40 and 1.50 for predicting no change, once two partly finished cases are counted", "least_change_taken_as_resolved": "0.45 eV"}}, "failed": {"a barrier's change between two contacts on one III–V crystal": "an error in a change of 0.22 eV, against a bar of 0.40 and 0.17 for predicting no change", "a barrier's change between two nitrides or other such compounds on Si or Ge": "an error in a change of 0.36 eV, against a bar of 0.40 and 0.26 for predicting no change"}}, "notes": ["every interface is clean and at 0 K; the search lets the outer 3 to 4 Å of each crystal mix, which for a reactive metal can take up most or all of the contact, as that may be only 11 Å thick", "the search is short and can miss the lowest arrangement, and the barriers have no image lowering or band bending", "the k-mesh is shifted to leave out the zone's centre, so states at a band's very edge aren't sampled; a negative barrier means that the Fermi level lies in the band, and its size is rough", "VASP supplied the band edges' small steps from the k-mesh to the true extrema, and the spin–orbit shift", "the two mixed elements' chemical potentials differ as the energies of formation of AlSb and GaSb do, or as nearly as the contact allows", "AlGaSb₂ is an ordered crystal, which stands for the alloy with equal parts", "a parent compound's calculated gap is 0.2 to 0.4 eV too narrow, so this crystal's is probably narrower than the real alloy's"], "caution": "Some of these results are doubtful; see the notes after them.", "electron_barrier_eV": 0.65, "hole_barrier_eV": 0.19, "hse06_band_gap_eV": 0.85, "interface_energy_J_per_m2": 0.42, "interface_energy_with_no_reservoir_J_per_m2": 0.52, "values_are": "means over the cells", "cells_without_a_result": 0, "barrier_standard_error_eV": 0.08, "barrier_standard_error_is": "from the 0.14 eV by which such a contact's cells usually scatter", "chemical_potentials_against_the_elements_eV": {"Al": -0.3, "Ga": -0.23, "Sb": -0.23, "Pb": 0.0}, "cells": [{"contact_face": "(100)", "contact_strains_percent": [-2.5, -2.5], "area_angstrom2": 95.0, "formula": "Al20Ga20Pb46Sb45", "electron_barrier_eV": 0.7, "hole_barrier_eV": 0.15, "interface_energy_J_per_m2": 0.44, "k_mesh": [4, 4, 1], "largest_force_eV_per_angstrom": 0.061, "relaxation_settled": true, "thickest_mixed_layer_angstrom": 0.0, "contact_atoms": 46, "contact_atoms_over_3.6_angstrom_from_the_semiconductors": 36, "structure_from_the_learned_potential": {"lattice_angstrom": [[4.358, 8.716, 0.0], [-8.716, 4.358, 0.0], [5.166, 1.494, 43.164]], "species": ["Pb", "Pb", "Pb", "Pb", "Pb", "Pb", "Pb", "Pb", "Pb", "Pb", "Pb", "Pb", "Pb", "Pb", "Pb", "Sb", "Sb", "Sb", "Sb", "Sb", "Al", "Al", "Al", "Al", "Al", "Sb", "Sb", "Sb", "Sb", "Sb", "Ga", "Ga", "Ga", "Ga", "Ga", "Sb", "Sb", "Sb", "Sb", "Sb", "Al", "Al", "Al", "Al", "Al", "Sb", "Sb", "Sb", "Sb", "Sb", "Ga", "Ga", "Ga", "Ga", "Ga", "Sb", "Sb", "Sb", "Sb", "Sb", "Al", "Al", "Al", "Al", "Al", "Sb", "Sb", "Sb", "Sb", "Sb", "Ga", "Ga", "Ga", "Ga", "Ga", "Sb", "Sb", "Sb", "Sb", "Sb", "Al", "Al", "Al", "Al", "Al", "Sb", "Sb", "Sb", "Sb", "Sb", "Ga", "Ga", "Ga", "Ga", "Ga", "Sb", "Sb", "Sb", "Sb", "Sb", "Pb", "Pb", "Pb", "Pb", "Pb", "Pb", "Pb", "Pb", "Pb", "Pb", "Pb", "Pb", "Pb", "Pb", "Pb", "Pb", "Pb", "Pb", "Pb", "Pb", "Pb", "Pb", "Pb", "Pb", "Pb", "Pb", "Pb", "Pb", "Pb", "Pb", "Pb"], "cartesian_positions_angstrom": [[1.898, 8.061, -17.883], [-5.888, 8.932, -17.827], [-3.634, 2.536, -17.707], [-4.72, 5.763, -17.662], [-0.416, 3.614, -17.719], [-7.938, 4.708, -17.686], [-1.484, 6.869, -17.726], [-2.55, 10.142, -17.698], [-4.826, 10.764, -15.407], [0.665, 6.685, -15.306], [-4.363, 4.303, -14.317], [0.018, 0.565, -14.195], [-0.007, 3.819, -14.206], [-0.023, 9.531, -14.226], [-4.345, 7.889, -14.231], [-2.188, 8.725, -12.366], [2.145, 8.806, -12.314], [-2.192, 4.363, -12.299], [-6.493, 8.639, -12.316], [-6.524, 4.371, -12.289], [2.18, 6.543, -10.86], [-2.255, 10.877, -10.801], [-2.109, 6.572, -10.804], [-2.2, 2.209, -10.726], [-6.516, 6.524, -10.72], [-4.4, 10.903, -9.237], [-4.303, 6.538, -9.239], [-0.056, 10.897, -9.243], [0.039, 6.533, -9.242], [-0.0, 2.18, -9.204], [-4.359, 4.358, -7.701], [-4.36, 8.714, -7.702], [-0.007, 0.0, -7.687], [0.005, 4.361, -7.689], [0.0, 8.721, -7.703], [-6.537, 4.358, -6.152], [2.179, 4.358, -6.152], [2.179, 8.716, -6.152], [-2.179, 4.358, -6.152], [-2.179, 8.716, -6.152], [-2.179, 10.896, -4.608], [-6.537, 6.537, -4.608], [2.179, 6.537, -4.608], [-2.179, 2.179, -4.608], [-2.179, 6.537, -4.608], [-4.358, 2.179, -3.064], [-4.358, 6.537, -3.064], [-4.358, 10.896, -3.064], [0.0, 2.179, -3.064], [0.0, 6.537, -3.064], [-4.358, 4.358, -1.532], [-4.358, 8.716, -1.532], [0.0, 0.0, -1.532], [0.0, 4.358, -1.532], [0.0, 8.716, -1.532], [-6.537, 4.358, 0.0], [2.179, 4.358, 0.0], [2.179, 8.716, 0.0], [-2.179, 4.358, 0.0], [-2.179, 8.716, 0.0], [-2.179, 10.896, 1.544], [-6.537, 6.537, 1.544], [2.179, 6.537, 1.544], [-2.179, 2.179, 1.544], [-2.179, 6.537, 1.544], [-4.358, 2.179, 3.088], [-4.358, 6.537, 3.088], [-4.358, 10.896, 3.088], [0.0, 2.179, 3.088], [0.0, 6.537, 3.088], [-4.358, 4.358, 4.62], [-4.358, 8.716, 4.62], [0.0, 0.0, 4.62], [0.0, 4.358, 4.62], [0.0, 8.716, 4.62], [-6.537, 4.358, 6.152], [2.179, 4.358, 6.152], [2.179, 8.716, 6.152], [-2.179, 4.358, 6.152], [-2.179, 8.716, 6.152], [-2.175, 10.891, 7.686], [-6.538, 6.538, 7.698], [2.173, 6.542, 7.686], [-2.184, 2.178, 7.698], [-2.184, 6.538, 7.698], [-4.358, 10.888, 9.202], [-0.006, 2.236, 9.234], [-4.358, 6.476, 9.243], [0.001, 6.582, 9.246], [-0.008, 10.849, 9.251], [0.013, 0.02, 10.705], [-4.37, 8.688, 10.723], [-0.032, 4.434, 10.793], [-4.323, 4.278, 10.806], [-0.006, 8.713, 10.872], [-6.535, 8.696, 12.278], [-6.551, 4.37, 12.271], [2.271, 8.751, 12.317], [-2.271, 8.666, 12.34], [-2.17, 4.361, 12.376], [-1.341, 2.188, 14.212], [-2.99, 6.505, 14.261], [2.731, 6.507, 14.175], [-2.757, 10.925, 14.18], [-6.524, 6.531, 14.285], [-0.122, 7.276, 15.301], [0.132, 10.493, 15.306], [-3.938, 3.991, 17.675], [-0.664, 5.08, 17.67], [2.594, 6.129, 17.627], [-2.838, 11.689, 17.662], [-1.82, 8.448, 17.789], [0.479, 1.828, 17.67], [-5.016, 7.272, 17.685], [1.64, 9.358, 17.856], [-1.751, 2.902, 20.206], [3.802, 8.344, 20.263], [-6.082, 5.122, 20.16], [-0.65, 10.568, 20.172], [0.427, 7.238, 20.162], [1.517, 3.987, 20.145], [-3.988, 9.468, 20.236], [-2.81, 6.195, 20.176], [1.501, 9.488, 22.933], [2.584, 6.207, 22.984], [-2.849, 11.632, 22.982], [-1.747, 8.291, 22.841], [-0.631, 5.081, 23.008], [0.44, 1.818, 22.92], [-4.994, 7.371, 22.875], [-3.881, 4.007, 22.961]]}, "structure_relaxed_in_r2scan": {"lattice_angstrom": [[4.358, 8.716, 0.0], [-8.716, 4.358, 0.0], [5.217, 1.489, 43.259]], "species": ["Pb", "Pb", "Pb", "Pb", "Pb", "Pb", "Pb", "Pb", "Pb", "Pb", "Pb", "Pb", "Pb", "Pb", "Pb", "Sb", "Sb", "Sb", "Sb", "Sb", "Al", "Al", "Al", "Al", "Al", "Sb", "Sb", "Sb", "Sb", "Sb", "Ga", "Ga", "Ga", "Ga", "Ga", "Sb", "Sb", "Sb", "Sb", "Sb", "Al", "Al", "Al", "Al", "Al", "Sb", "Sb", "Sb", "Sb", "Sb", "Ga", "Ga", "Ga", "Ga", "Ga", "Sb", "Sb", "Sb", "Sb", "Sb", "Al", "Al", "Al", "Al", "Al", "Sb", "Sb", "Sb", "Sb", "Sb", "Ga", "Ga", "Ga", "Ga", "Ga", "Sb", "Sb", "Sb", "Sb", "Sb", "Al", "Al", "Al", "Al", "Al", "Sb", "Sb", "Sb", "Sb", "Sb", "Ga", "Ga", "Ga", "Ga", "Ga", "Sb", "Sb", "Sb", "Sb", "Sb", "Pb", "Pb", "Pb", "Pb", "Pb", "Pb", "Pb", "Pb", "Pb", "Pb", "Pb", "Pb", "Pb", "Pb", "Pb", "Pb", "Pb", "Pb", "Pb", "Pb", "Pb", "Pb", "Pb", "Pb", "Pb", "Pb", "Pb", "Pb", "Pb", "Pb", "Pb"], "cartesian_positions_angstrom": [[1.956, 8.166, -17.785], [-5.941, 8.911, -17.759], [-3.599, 2.586, -17.735], [-4.792, 5.781, -17.72], [-0.46, 3.672, -17.614], [-7.973, 4.748, -17.507], [-1.544, 6.89, -17.782], [-2.597, 10.233, -17.651], [-4.871, 10.799, -15.368], [0.614, 6.571, -15.406], [-4.359, 4.264, -14.31], [0.054, 0.573, -14.111], [-0.024, 3.754, -14.126], [-0.002, 9.486, -14.271], [-4.339, 7.852, -14.242], [-2.172, 8.71, -12.38], [2.134, 8.779, -12.304], [-2.218, 4.358, -12.267], [-6.476, 8.644, -12.304], [-6.477, 4.351, -12.244], [2.185, 6.533, -10.831], [-2.235, 10.847, -10.783], [-2.115, 6.574, -10.785], [-2.197, 2.19, -10.717], [-6.503, 6.526, -10.707], [-4.389, 10.898, -9.225], [-4.3, 6.541, -9.214], [-0.044, 10.883, -9.221], [0.039, 6.523, -9.226], [0.005, 2.175, -9.2], [-4.357, 4.353, -7.691], [-4.359, 8.716, -7.687], [-0.004, -0.003, -7.681], [0.005, 4.354, -7.681], [0.003, 8.709, -7.689], [-6.537, 4.358, -6.152], [2.179, 4.358, -6.152], [2.179, 8.716, -6.152], [-2.179, 4.358, -6.152], [-2.179, 8.716, -6.152], [-2.179, 10.896, -4.608], [-6.537, 6.537, -4.608], [2.179, 6.537, -4.608], [-2.179, 2.179, -4.608], [-2.179, 6.537, -4.608], [-4.358, 2.179, -3.064], [-4.358, 6.537, -3.064], [-4.358, 10.896, -3.064], [0.0, 2.179, -3.064], [0.0, 6.537, -3.064], [-4.358, 4.358, -1.532], [-4.358, 8.716, -1.532], [0.0, 0.0, -1.532], [0.0, 4.358, -1.532], [0.0, 8.716, -1.532], [-6.537, 4.358, 0.0], [2.179, 4.358, 0.0], [2.179, 8.716, 0.0], [-2.179, 4.358, 0.0], [-2.179, 8.716, 0.0], [-2.179, 10.896, 1.544], [-6.537, 6.537, 1.544], [2.179, 6.537, 1.544], [-2.179, 2.179, 1.544], [-2.179, 6.537, 1.544], [-4.358, 2.179, 3.088], [-4.358, 6.537, 3.088], [-4.358, 10.896, 3.088], [0.0, 2.179, 3.088], [0.0, 6.537, 3.088], [-4.358, 4.358, 4.62], [-4.358, 8.716, 4.62], [0.0, 0.0, 4.62], [0.0, 4.358, 4.62], [0.0, 8.716, 4.62], [-6.537, 4.358, 6.152], [2.179, 4.358, 6.152], [2.179, 8.716, 6.152], [-2.179, 4.358, 6.152], [-2.179, 8.716, 6.152], [-2.175, 10.89, 7.692], [-6.537, 6.537, 7.704], [2.179, 6.542, 7.69], [-2.185, 2.176, 7.699], [-2.179, 6.539, 7.697], [-4.356, 10.885, 9.215], [-0.01, 2.227, 9.239], [-4.35, 6.474, 9.245], [0.004, 6.583, 9.241], [-0.007, 10.858, 9.255], [0.013, 0.014, 10.709], [-4.36, 8.681, 10.718], [-0.055, 4.429, 10.774], [-4.313, 4.289, 10.81], [-0.015, 8.716, 10.849], [-6.552, 8.645, 12.223], [-6.546, 4.382, 12.26], [2.253, 8.76, 12.29], [-2.257, 8.669, 12.329], [-2.165, 4.36, 12.381], [-1.326, 2.171, 14.217], [-2.979, 6.516, 14.277], [2.777, 6.469, 14.069], [-2.762, 10.933, 14.164], [-6.578, 6.534, 14.284], [-0.029, 7.273, 15.29], [0.114, 10.526, 15.375], [-3.955, 3.942, 17.756], [-0.703, 5.1, 17.628], [2.609, 6.066, 17.426], [-2.932, 11.727, 17.723], [-1.895, 8.493, 17.654], [0.519, 1.879, 17.662], [-5.007, 7.297, 17.665], [1.851, 9.212, 17.635], [-1.795, 2.825, 20.14], [3.862, 8.446, 20.322], [-6.041, 5.117, 20.224], [-0.695, 10.551, 20.285], [0.448, 7.375, 20.052], [1.47, 4.083, 20.041], [-4.033, 9.473, 20.296], [-2.757, 6.303, 20.106], [1.446, 9.522, 22.938], [2.63, 6.243, 23.066], [-2.814, 11.564, 23.004], [-1.722, 8.159, 22.784], [-0.71, 5.019, 23.196], [0.504, 1.752, 23.08], [-5.018, 7.447, 22.98], [-3.961, 3.99, 23.084]]}}, {"contact_face": "(111)", "contact_strains_percent": [0.7, -3.1], "area_angstrom2": 95.0, "formula": "Al20Ga20Pb40Sb45", "electron_barrier_eV": 0.62, "hole_barrier_eV": 0.23, "interface_energy_J_per_m2": 0.41, "k_mesh": [4, 2, 1], "largest_force_eV_per_angstrom": 0.045, "relaxation_settled": true, "thickest_mixed_layer_angstrom": 0.0, "contact_atoms": 40, "contact_atoms_over_3.6_angstrom_from_the_semiconductors": 27, "structure_from_the_learned_potential": {"lattice_angstrom": [[4.358, 4.358, 0.0], [-13.075, 8.716, 0.0], [-3.794, 2.25, 40.722]], "species": ["Pb", "Pb", "Pb", "Pb", "Pb", "Pb", "Pb", "Pb", "Pb", "Pb", "Pb", "Pb", "Pb", "Pb", "Pb", "Sb", "Sb", "Sb", "Sb", "Sb", "Al", "Al", "Al", "Al", "Al", "Sb", "Sb", "Sb", "Sb", "Sb", "Ga", "Ga", "Ga", "Ga", "Ga", "Sb", "Sb", "Sb", "Sb", "Sb", "Al", "Al", "Al", "Al", "Al", "Sb", "Sb", "Sb", "Sb", "Sb", "Ga", "Ga", "Ga", "Ga", "Ga", "Sb", "Sb", "Sb", "Sb", "Sb", "Al", "Al", "Al", "Al", "Al", "Sb", "Sb", "Sb", "Sb", "Sb", "Ga", "Ga", "Ga", "Ga", "Ga", "Sb", "Sb", "Sb", "Sb", "Sb", "Al", "Al", "Al", "Al", "Al", "Sb", "Sb", "Sb", "Sb", "Sb", "Ga", "Ga", "Ga", "Ga", "Ga", "Sb", "Sb", "Sb", "Sb", "Sb", "Pb", "Pb", "Pb", "Pb", "Pb", "Pb", "Pb", "Pb", "Pb", "Pb", "Pb", "Pb", "Pb", "Pb", "Pb", "Pb", "Pb", "Pb", "Pb", "Pb", "Pb", "Pb", "Pb", "Pb", "Pb"], "cartesian_positions_angstrom": [[2.858, 4.295, -17.554], [-8.748, 7.136, -17.489], [0.437, 6.608, -17.415], [-7.656, 10.483, -17.442], [-11.204, 9.571, -17.507], [-6.322, 4.714, -17.209], [-0.572, 3.277, -17.248], [-5.337, 8.019, -17.17], [-2.998, 5.641, -16.881], [-9.768, 11.074, -15.016], [-4.38, 9.334, -14.262], [-4.295, 3.728, -14.293], [0.003, 4.728, -14.23], [0.043, 0.893, -14.218], [-8.681, 8.227, -14.181], [-6.513, 4.346, -12.399], [-2.19, 4.343, -12.291], [-6.487, 8.709, -12.278], [-10.932, 8.68, -12.297], [2.221, 4.394, -12.282], [-2.245, 6.555, -10.811], [-6.469, 6.495, -10.804], [-10.849, 10.88, -10.789], [-6.605, 10.877, -10.745], [-2.163, 2.193, -10.728], [-8.703, 6.532, -9.289], [-0.035, 6.546, -9.261], [0.035, 2.19, -9.231], [-4.356, 6.535, -9.194], [-8.735, 10.896, -9.175], [-8.716, 8.684, -7.696], [-4.36, 4.34, -7.688], [-4.36, 8.741, -7.698], [0.001, 0.021, -7.682], [-0.001, 4.374, -7.701], [-10.896, 8.716, -6.152], [-6.537, 4.358, -6.152], [-6.537, 8.716, -6.152], [2.179, 4.358, -6.152], [-2.179, 4.358, -6.152], [-6.537, 10.896, -4.608], [-2.179, 6.537, -4.608], [-6.537, 6.537, -4.608], [-10.896, 10.896, -4.608], [-2.179, 2.179, -4.608], [-8.716, 6.537, -3.064], [0.0, 6.537, -3.064], [-4.358, 6.537, -3.064], [-8.716, 10.896, -3.064], [0.0, 2.179, -3.064], [-8.716, 8.716, -1.532], [-4.358, 4.358, -1.532], [-4.358, 8.716, -1.532], [0.0, 0.0, -1.532], [0.0, 4.358, -1.532], [-10.896, 8.716, 0.0], [-6.537, 4.358, 0.0], [-6.537, 8.716, 0.0], [2.179, 4.358, 0.0], [-2.179, 4.358, 0.0], [-6.537, 10.896, 1.544], [-2.179, 6.537, 1.544], [-6.537, 6.537, 1.544], [-10.896, 10.896, 1.544], [-2.179, 2.179, 1.544], [-8.716, 6.537, 3.088], [0.0, 6.537, 3.088], [-4.358, 6.537, 3.088], [-8.716, 10.896, 3.088], [0.0, 2.179, 3.088], [-8.716, 8.716, 4.62], [-4.358, 4.358, 4.62], [-4.358, 8.716, 4.62], [0.0, 0.0, 4.62], [0.0, 4.358, 4.62], [-10.896, 8.716, 6.152], [-6.537, 4.358, 6.152], [-6.537, 8.716, 6.152], [2.179, 4.358, 6.152], [-2.179, 4.358, 6.152], [-6.505, 10.895, 7.7], [-2.164, 6.54, 7.685], [-6.577, 6.537, 7.697], [-10.926, 10.892, 7.687], [-2.185, 2.179, 7.696], [-4.365, 6.525, 9.182], [-8.722, 10.868, 9.185], [0.0, 6.574, 9.244], [-0.015, 2.139, 9.25], [-8.716, 6.538, 9.308], [0.012, 4.362, 10.724], [-4.353, 8.632, 10.778], [-8.72, 12.983, 10.777], [-4.358, 4.421, 10.798], [-8.703, 8.777, 10.821], [-2.133, 4.417, 12.306], [2.146, 4.32, 12.294], [-6.506, 8.74, 12.346], [-2.176, 8.694, 12.332], [-10.914, 8.72, 12.342], [1.209, 2.195, 14.129], [-1.258, 6.582, 14.238], [-7.068, 6.544, 14.24], [-2.231, 2.17, 14.245], [-5.997, 10.93, 14.319], [-4.148, 5.493, 15.025], [-8.952, 10.083, 15.098], [2.06, 2.294, 17.47], [-2.72, 7.208, 17.442], [-7.558, 11.967, 17.519], [-6.139, 6.204, 17.602], [-3.698, 3.636, 17.565], [-1.293, 1.249, 17.527], [-5.172, 9.551, 17.816], [-0.371, 4.67, 17.543], [-8.538, 8.492, 17.759], [-10.51, 9.004, 20.521], [-7.107, 9.965, 20.648], [0.061, 2.655, 20.434], [3.56, 3.601, 20.354], [-2.342, 5.122, 20.359], [1.06, 5.945, 20.4], [-4.725, 7.54, 20.527], [-5.676, 4.198, 20.41], [-8.087, 6.622, 20.774]]}, "structure_relaxed_in_r2scan": {"lattice_angstrom": [[4.358, 4.358, 0.0], [-13.075, 8.716, 0.0], [-3.792, 2.413, 40.684]], "species": ["Pb", "Pb", "Pb", "Pb", "Pb", "Pb", "Pb", "Pb", "Pb", "Pb", "Pb", "Pb", "Pb", "Pb", "Pb", "Sb", "Sb", "Sb", "Sb", "Sb", "Al", "Al", "Al", "Al", "Al", "Sb", "Sb", "Sb", "Sb", "Sb", "Ga", "Ga", "Ga", "Ga", "Ga", "Sb", "Sb", "Sb", "Sb", "Sb", "Al", "Al", "Al", "Al", "Al", "Sb", "Sb", "Sb", "Sb", "Sb", "Ga", "Ga", "Ga", "Ga", "Ga", "Sb", "Sb", "Sb", "Sb", "Sb", "Al", "Al", "Al", "Al", "Al", "Sb", "Sb", "Sb", "Sb", "Sb", "Ga", "Ga", "Ga", "Ga", "Ga", "Sb", "Sb", "Sb", "Sb", "Sb", "Al", "Al", "Al", "Al", "Al", "Sb", "Sb", "Sb", "Sb", "Sb", "Ga", "Ga", "Ga", "Ga", "Ga", "Sb", "Sb", "Sb", "Sb", "Sb", "Pb", "Pb", "Pb", "Pb", "Pb", "Pb", "Pb", "Pb", "Pb", "Pb", "Pb", "Pb", "Pb", "Pb", "Pb", "Pb", "Pb", "Pb", "Pb", "Pb", "Pb", "Pb", "Pb", "Pb", "Pb"], "cartesian_positions_angstrom": [[2.916, 4.309, -17.457], [-8.662, 7.202, -17.491], [0.378, 6.668, -17.403], [-7.662, 10.564, -17.495], [-11.129, 9.584, -17.389], [-6.297, 4.645, -17.196], [-0.635, 3.34, -17.446], [-5.282, 8.007, -17.242], [-3.096, 5.6, -16.692], [-9.621, 11.084, -14.941], [-4.4, 9.28, -14.267], [-4.284, 3.616, -14.21], [-0.001, 4.612, -14.236], [0.083, 1.0, -14.234], [-8.727, 8.154, -14.142], [-6.525, 4.356, -12.387], [-2.184, 4.352, -12.254], [-6.516, 8.719, -12.276], [-10.962, 8.697, -12.259], [2.252, 4.401, -12.295], [-2.234, 6.569, -10.789], [-6.486, 6.512, -10.796], [-10.853, 10.9, -10.77], [-6.618, 10.882, -10.735], [-2.165, 2.189, -10.717], [-8.716, 6.534, -9.275], [-0.031, 6.549, -9.235], [0.033, 2.19, -9.213], [-4.364, 6.537, -9.188], [-8.739, 10.895, -9.155], [-8.719, 8.684, -7.685], [-4.358, 4.348, -7.68], [-4.361, 8.738, -7.693], [0.004, 0.022, -7.672], [-0.002, 4.374, -7.69], [-10.896, 8.716, -6.152], [-6.537, 4.358, -6.152], [-6.537, 8.716, -6.152], [2.179, 4.358, -6.152], [-2.179, 4.358, -6.152], [-6.537, 10.896, -4.608], [-2.179, 6.537, -4.608], [-6.537, 6.537, -4.608], [-10.896, 10.896, -4.608], [-2.179, 2.179, -4.608], [-8.716, 6.537, -3.064], [0.0, 6.537, -3.064], [-4.358, 6.537, -3.064], [-8.716, 10.896, -3.064], [0.0, 2.179, -3.064], [-8.716, 8.716, -1.532], [-4.358, 4.358, -1.532], [-4.358, 8.716, -1.532], [0.0, 0.0, -1.532], [0.0, 4.358, -1.532], [-10.896, 8.716, 0.0], [-6.537, 4.358, 0.0], [-6.537, 8.716, 0.0], [2.179, 4.358, 0.0], [-2.179, 4.358, 0.0], [-6.537, 10.896, 1.544], [-2.179, 6.537, 1.544], [-6.537, 6.537, 1.544], [-10.896, 10.896, 1.544], [-2.179, 2.179, 1.544], [-8.716, 6.537, 3.088], [0.0, 6.537, 3.088], [-4.358, 6.537, 3.088], [-8.716, 10.896, 3.088], [0.0, 2.179, 3.088], [-8.716, 8.716, 4.62], [-4.358, 4.358, 4.62], [-4.358, 8.716, 4.62], [0.0, 0.0, 4.62], [0.0, 4.358, 4.62], [-10.896, 8.716, 6.152], [-6.537, 4.358, 6.152], [-6.537, 8.716, 6.152], [2.179, 4.358, 6.152], [-2.179, 4.358, 6.152], [-6.511, 10.894, 7.705], [-2.166, 6.539, 7.687], [-6.579, 6.536, 7.703], [-10.93, 10.889, 7.69], [-2.188, 2.18, 7.701], [-4.366, 6.512, 9.187], [-8.729, 10.868, 9.19], [-0.005, 6.565, 9.254], [-0.02, 2.141, 9.263], [-8.723, 6.53, 9.32], [0.002, 4.361, 10.744], [-4.373, 8.621, 10.77], [-8.755, 12.988, 10.769], [-4.392, 4.401, 10.799], [-8.732, 8.774, 10.816], [-2.165, 4.404, 12.303], [2.138, 4.326, 12.312], [-6.528, 8.737, 12.318], [-2.208, 8.69, 12.328], [-10.953, 8.718, 12.318], [1.167, 2.193, 14.138], [-1.232, 6.592, 14.239], [-7.114, 6.557, 14.251], [-2.224, 2.183, 14.277], [-5.999, 10.942, 14.311], [-4.151, 5.461, 14.953], [-8.934, 10.012, 14.963], [2.126, 2.23, 17.397], [-2.701, 7.168, 17.326], [-7.615, 11.927, 17.492], [-6.08, 6.207, 17.583], [-3.744, 3.689, 17.558], [-1.336, 1.229, 17.615], [-5.166, 9.595, 17.762], [-0.346, 4.675, 17.668], [-8.582, 8.56, 17.72], [-10.438, 9.077, 20.483], [-7.041, 9.962, 20.554], [0.127, 2.666, 20.386], [3.67, 3.664, 20.396], [-2.254, 5.172, 20.43], [1.052, 6.032, 20.422], [-4.581, 7.598, 20.382], [-5.62, 4.313, 20.392], [-8.151, 6.638, 20.663]]}}, {"contact_face": "(111)", "contact_strains_percent": [4.7, 0.7], "area_angstrom2": 57.0, "formula": "Al12Ga12Pb21Sb27", "electron_barrier_eV": 0.64, "hole_barrier_eV": 0.21, "interface_energy_J_per_m2": 0.41, "k_mesh": [4, 4, 1], "largest_force_eV_per_angstrom": 0.104, "relaxation_settled": true, "thickest_mixed_layer_angstrom": 0.0, "contact_atoms": 21, "contact_atoms_over_3.6_angstrom_from_the_semiconductors": 15, "structure_from_the_learned_potential": {"lattice_angstrom": [[4.358, 4.358, 0.0], [-8.716, 4.358, 0.0], [4.24, 0.158, 39.466]], "species": ["Pb", "Pb", "Pb", "Pb", "Pb", "Pb", "Pb", "Pb", "Sb", "Sb", "Sb", "Al", "Al", "Al", "Sb", "Sb", "Sb", "Ga", "Ga", "Ga", "Sb", "Sb", "Sb", "Al", "Al", "Al", "Sb", "Sb", "Sb", "Ga", "Ga", "Ga", "Sb", "Sb", "Sb", "Al", "Al", "Al", "Sb", "Sb", "Sb", "Ga", "Ga", "Ga", "Sb", "Sb", "Sb", "Al", "Al", "Al", "Sb", "Sb", "Sb", "Ga", "Ga", "Ga", "Sb", "Sb", "Sb", "Pb", "Pb", "Pb", "Pb", "Pb", "Pb", "Pb", "Pb", "Pb", "Pb", "Pb", "Pb", "Pb"], "cartesian_positions_angstrom": [[-1.594, 5.791, -16.964], [1.353, 3.124, -17.082], [-2.208, 2.244, -17.026], [-3.994, 8.32, -16.962], [-4.944, 4.977, -16.882], [-0.004, 4.377, -14.188], [-4.332, 3.411, -14.181], [0.002, 0.992, -14.132], [-6.518, 4.361, -12.394], [-2.252, 4.336, -12.276], [2.255, 4.391, -12.284], [-2.265, 6.573, -10.808], [-6.447, 6.514, -10.813], [-2.18, 2.18, -10.726], [0.048, 2.182, -9.262], [-0.047, 6.537, -9.256], [-4.357, 6.542, -9.179], [-4.362, 4.334, -7.691], [0.003, 0.03, -7.69], [-0.001, 4.357, -7.71], [-6.537, 4.358, -6.152], [2.179, 4.358, -6.152], [-2.179, 4.358, -6.152], [-2.179, 6.537, -4.608], [-6.537, 6.537, -4.608], [-2.179, 2.179, -4.608], [-4.358, 2.179, -3.064], [-4.358, 6.537, -3.064], [0.0, 2.179, -3.064], [-4.358, 4.358, -1.532], [0.0, 0.0, -1.532], [0.0, 4.358, -1.532], [-6.537, 4.358, 0.0], [2.179, 4.358, 0.0], [-2.179, 4.358, 0.0], [-2.179, 6.537, 1.544], [-6.537, 6.537, 1.544], [-2.179, 2.179, 1.544], [-4.358, 2.179, 3.088], [-4.358, 6.537, 3.088], [0.0, 2.179, 3.088], [-4.358, 4.358, 4.62], [0.0, 0.0, 4.62], [0.0, 4.358, 4.62], [-6.537, 4.358, 6.152], [2.179, 4.358, 6.152], [-2.179, 4.358, 6.152], [-2.185, 6.537, 7.705], [-6.51, 6.54, 7.688], [-2.216, 2.176, 7.687], [-0.005, 2.175, 9.177], [-4.357, 6.584, 9.265], [-0.012, 6.484, 9.263], [-4.361, 4.353, 10.726], [-0.03, 0.093, 10.814], [0.029, 4.257, 10.811], [-6.504, 4.433, 12.288], [-2.215, 4.271, 12.282], [2.176, 4.357, 12.4], [-2.189, 6.526, 14.167], [-3.151, 2.188, 14.168], [-5.558, 6.524, 14.151], [-1.594, 1.631, 16.884], [1.759, 2.581, 16.959], [-4.318, 4.311, 16.984], [-3.434, 7.929, 17.068], [-0.779, 4.996, 16.932], [1.174, 4.481, 19.819], [0.343, 1.036, 19.886], [-5.675, 2.674, 19.573], [-2.226, 3.531, 19.641], [-4.81, 6.22, 19.71]]}, "structure_relaxed_in_r2scan": {"lattice_angstrom": [[4.358, 4.358, 0.0], [-8.716, 4.358, 0.0], [4.985, 1.164, 39.354]], "species": ["Pb", "Pb", "Pb", "Pb", "Pb", "Pb", "Pb", "Pb", "Sb", "Sb", "Sb", "Al", "Al", "Al", "Sb", "Sb", "Sb", "Ga", "Ga", "Ga", "Sb", "Sb", "Sb", "Al", "Al", "Al", "Sb", "Sb", "Sb", "Ga", "Ga", "Ga", "Sb", "Sb", "Sb", "Al", "Al", "Al", "Sb", "Sb", "Sb", "Ga", "Ga", "Ga", "Sb", "Sb", "Sb", "Al", "Al", "Al", "Sb", "Sb", "Sb", "Ga", "Ga", "Ga", "Sb", "Sb", "Sb", "Pb", "Pb", "Pb", "Pb", "Pb", "Pb", "Pb", "Pb", "Pb", "Pb", "Pb", "Pb", "Pb"], "cartesian_positions_angstrom": [[-1.671, 6.062, -17.068], [1.709, 3.308, -16.918], [-1.897, 2.512, -16.981], [-3.826, 8.492, -16.905], [-4.913, 5.202, -16.832], [-0.019, 4.465, -14.164], [-4.387, 3.455, -14.213], [0.002, 1.017, -14.077], [-6.534, 4.341, -12.347], [-2.29, 4.338, -12.277], [2.245, 4.371, -12.265], [-2.259, 6.549, -10.771], [-6.462, 6.505, -10.778], [-2.194, 2.177, -10.73], [0.032, 2.186, -9.246], [-0.044, 6.531, -9.233], [-4.362, 6.536, -9.157], [-4.363, 4.333, -7.676], [0.002, 0.029, -7.68], [0.0, 4.357, -7.693], [-6.537, 4.358, -6.152], [2.179, 4.358, -6.152], [-2.179, 4.358, -6.152], [-2.179, 6.537, -4.608], [-6.537, 6.537, -4.608], [-2.179, 2.179, -4.608], [-4.358, 2.179, -3.064], [-4.358, 6.537, -3.064], [0.0, 2.179, -3.064], [-4.358, 4.358, -1.532], [0.0, 0.0, -1.532], [0.0, 4.358, -1.532], [-6.537, 4.358, 0.0], [2.179, 4.358, 0.0], [-2.179, 4.358, 0.0], [-2.179, 6.537, 1.544], [-6.537, 6.537, 1.544], [-2.179, 2.179, 1.544], [-4.358, 2.179, 3.088], [-4.358, 6.537, 3.088], [0.0, 2.179, 3.088], [-4.358, 4.358, 4.62], [0.0, 0.0, 4.62], [0.0, 4.358, 4.62], [-6.537, 4.358, 6.152], [2.179, 4.358, 6.152], [-2.179, 4.358, 6.152], [-2.174, 6.537, 7.709], [-6.504, 6.538, 7.69], [-2.205, 2.176, 7.691], [0.004, 2.18, 9.173], [-4.346, 6.567, 9.262], [-0.0, 6.487, 9.27], [-4.356, 4.348, 10.741], [-0.019, 0.077, 10.771], [0.004, 4.266, 10.8], [-6.524, 4.414, 12.257], [-2.204, 4.246, 12.301], [2.189, 4.336, 12.334], [-2.111, 6.537, 14.178], [-3.076, 2.105, 14.203], [-5.474, 6.525, 14.054], [-1.466, 1.508, 16.95], [1.841, 2.471, 16.878], [-4.603, 4.361, 16.983], [-3.55, 7.93, 16.949], [-0.468, 4.838, 17.142], [0.968, 4.45, 20.008], [0.256, 0.866, 19.93], [-5.978, 2.613, 19.547], [-2.458, 3.492, 19.35], [-5.025, 6.156, 19.723]]}}], "notes_on_the_results": {"notes": ["in cells 1, 2 and 3 the two interfaces together are rich in the semiconductor's anions, as the search could choose among a face's endings and add atoms; a real contact with fewer to draw on could have another barrier", "the search could add or remove atoms at the chemical potentials given, as if from a reservoir, and the interface energy includes what that gained; had the two crystals been their only source, with pure elements left over or the alloy's proportions shifted, the same cells would give 0.52 J/m², or less if those elements reacted in turn", "along (001) this ordered alloy is a stack of pure planes, and the search tried only three of each face's four endings, so which parent compound's layer meets the contact, and a surplus of up to a plane, may come from that limit or from only a slight preference"]}, "run_times": ["structure search with the learned potential PET-MAD, 3 runs (72 to 131 atoms): 287 to 499 s each on 16 vCPUs (Intel Xeon).", "r²SCAN relaxation in our DFT code, 3 runs (72 to 131 atoms): 153 to 253 s each on 16 vCPUs (AMD EPYC).", "r²SCAN single point in our DFT code (131 atoms): 1,042 s on 60 vCPUs (Intel Xeon).", "r²SCAN single point in our DFT code, 2 runs (72 to 125 atoms): 90 to 143 s each on 16 vCPUs (AMD EPYC)."]}